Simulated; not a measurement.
{"formula": "CrCl2", "space_group": "P2_1/c", "property": "electric field gradients and quadrupole couplings", "method": {"name": "r²SCAN+U (U = 1 eV on Cr)", "program": "dft", "known_error": "In our tests on 74 crystals, none a known magnet or with a U, 83 quadrupole couplings lay typically 10% from the measured ones, but small ones can be far off, and in four salts with nearly degenerate d orbitals Fe's Mössbauer splittings were mostly 1.6 to 3 times too large."}, "notes": ["The gradients are for atoms at rest. Vzz is the tensor's principal value of largest size. A coupling is the size of eQVzz/h, for the isotope's tabulated quadrupole moment Q (Stone, IAEA, INDC(NDS)-0833, 2021).", "The gradients are those of the magnetic state, whose order, uneven filling of the orbitals or slight distortion can give a site a gradient or an asymmetry that the structure's symmetry forbids. Where it makes a site's atoms differ, the largest is given. An NQR line leaves out the hyperfine field of that order, which would split it.", "The remaining notes are on the crystal's structure and ground state.", "In our tests on five chlorides and bromides, the gap in r²SCAN with a U was up to 1.5 eV too narrow.", "r²SCAN+U can choose the wrong magnetic order, or give one to a crystal that really has none.", "With a U, an order of the d orbitals can distort a crystal far more than it really does."], "caution": "The crystal's structure or ground state is in some doubt; see the notes after the results.", "values": {"sites": {"Cr": {"Vzz_1e21_V_per_m2": -3.83, "asymmetry": 0.16, "isotope": "53Cr", "quadrupole_coupling_size_MHz": 13.9, "highest_NQR_line_MHz": 6.98}, "Cl": {"Vzz_1e21_V_per_m2": -9.6, "asymmetry": 0.05, "Vzz_axis": "at 86° to its shortest bond (to Cr)", "isotope": "35Cl", "quadrupole_coupling_size_MHz": 19.0, "highest_NQR_line_MHz": 9.49}}}, "structure": {"cell": {"a": 3.472, "b": 6.046, "c": 7.521, "beta": 116.86}, "sites": [["Cr", "2a", 0, 0, 0], ["Cl", "4e", 0.3632, 0.2235, 0.8607]], "relaxed_in": "r²SCAN+U (U = 1 eV on Cr)", "starting_structure": "a calculated one from the Open Quantum Materials Database"}, "ground_state": {"method": "r²SCAN+U", "program": "dft", "energy_above_hull_meV_per_atom": 0, "magnetic_order": "antiferromagnetic"}, "notes_on_the_results": {"notes": ["Among the atoms of Cl, Vzz lies along 2 different directions.", "By Löwdin's projections, Cl's p orbital along the axis of Vzz holds 1.95 electrons, and the two across it 1.79 each on average. These counts move charge from anions to cations, so they compare only between sites with like neighbours, and to about 0.03 electron. In our tests an imbalance of under 0.2 electron followed the gradient poorly.", "The remaining notes are on the crystal's structure and ground state.", "The crystal's relaxation began in space group P4_2/mnm with 6 atoms in the primitive cell, and didn't keep that symmetry.", "The lowest calculated mixture of competing phases rests on the fitted energy of Cr, with which that metal's compounds are usually off by 0.1 eV for each of its atoms, and seldom by over 0.3. Alloys and other metal-rich compounds of Cr are left out in r²SCAN+U, and one of them might lower the mixture.", "The electrons with a U may settle in several states, and this is the lowest that a search found in this cell."]}, "run_times": {"this_property": ["r²SCAN+U single point with electric field gradients (12 atoms, 192 k-points, spin-polarised): 19 s on 16 vCPUs (Intel Xeon).", "r²SCAN+U single point (12 atoms, 192 k-points, spin-polarised): 25 s on 16 vCPUs (Intel Xeon).", "Together these used 12 vCPU-minutes."]}}